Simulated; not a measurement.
{"formula": "Na2VCl5", "space_group": "C2/m", "property": "refractive index and optical absorption", "method": {"name": "r²SCAN+U+rVV10 by independent particles, moved to HSE06's gap, without excitons, local fields, phonons or spin–orbit coupling", "program": "dft", "known_error": "We have no test on magnets, and in our tests on 54 other crystals with direct gaps over 1.2 eV, it missed the refractive index measured below the gap by 3% on average."}, "notes": ["In a magnet one shift for all transitions is crude, and those within an ion's own shell, which colour many such crystals, are missing.", "The onsets share the error of HSE06's gap. In our tests on 44 magnetic insulators of 3d metals, HSE06 missed the measured gap, mostly an edge of absorption, by 0.7 eV on average, and was usually too wide.", "The remaining notes are on the crystal's structure and ground state.", "In our tests on five chlorides and bromides, the gap in r²SCAN with a U was up to 1.5 eV too narrow.", "r²SCAN+U+rVV10 can choose the wrong magnetic order, or give one to a crystal that really has none."], "caution": "Some of these results are doubtful; see the notes after them.", "values": {"refractive_index_at_long_wavelengths": 1.72, "electronic_permittivity": 2.96, "refractive_index_at_589_nm": 1.76, "refractive_index_at_589_nm_by_polarisation": {"along b": 1.69, "perpendicular to the bc plane": 1.78, "along c": 1.81}, "birefringence_at_long_wavelengths": 0.096, "birefringence_at_589_nm": 0.117, "abbe_number": 22, "onset_of_direct_absorption_at_1_per_μm_eV": 3.01, "onset_above_band_gap_eV": 0.03, "onset_of_direct_absorption_at_10_per_μm_eV": 4.14, "direct_absorption_at_589_nm_per_μm": 0, "efficiency_of_an_ideal_solar_cell_0.5_μm_thick_by_direct_absorption_percent": 1.5}, "structure": {"cell": {"a": 11.976, "b": 5.156, "c": 8.062, "beta": 127.39}, "sites": [["Na", "4i", 0.2029, 0, 0.7562], ["V", "2a", 0, 0, 0], ["Cl", "2b", 0, 0.5, 0], ["Cl", "4i", 0.0587, 0, 0.3348], ["Cl", "4i", 0.2415, 0, 0.1501]], "relaxed_in": "r²SCAN+U+rVV10 (U = 1 eV on V)", "starting_structure": "a calculated one from the Alexandria database"}, "ground_state": {"method": "r²SCAN+U+rVV10", "program": "dft", "energy_above_hull_meV_per_atom": 62, "magnetic_order": "antiferromagnetic"}, "notes_on_the_results": {"notes": ["Every transition is moved up by 1.38 eV, which makes the least direct gap 3.01 eV, as in HSE06. The band gap in HSE06 is 2.98 eV, and without phonons nothing is absorbed between the two.", "The transition across r²SCAN+U+rVV10's least direct gap is forbidden or nearly so: its Kane energy 2|p|²/m is under 0.01 eV. The first transition at that point whose mean Kane energy is 1 eV or more lies 2.95 eV higher.", "Some polarisation reaches 1 per μm at 3.01 eV, but from 3.38 to 3.63 eV none does, and only at 4.31 eV do they all. The first polarisation lies at 55° from c and the last along b, 69° apart. In between, the strongest absorption falls back to 0.00 per μm, at 3.48 eV.", "Up to 10 eV, the mean ε₂, smoothed by 0.1 eV, has peaks of 1.3 at 4.3 eV, 2.4 at 5.6 eV, 2.8 at 7.0 eV and 1.7 at 8.3 eV.", "Sunlight (AM1.5G) offers 1.9 mA/cm² above the band gap of 2.98 eV, of which a film 500 nm thick on a mirror, with no reflection at its front, absorbs 0.6. With only the radiative loss of a perfect absorber with that gap, a film's efficiency would be 1.5%.", "A weaker band lies below the main absorption, and the onset at 1 per μm may be either's."]}, "run_times": {"this_property": ["HSE06 single point with band energies (16 atoms, 24 k-points, bands at 5 k-points, spin-polarised): 33 s on 16 vCPUs (AMD EPYC).", "r²SCAN+U+rVV10 single point with independent-particle optics (16 atoms, 96 k-points, 48-point k-mesh for the optics, 149 bands, k·p interpolation between the k-points, spin-polarised): 45 s on 16 vCPUs (AMD EPYC).", "r²SCAN+U+rVV10 single point with independent-particle optics (16 atoms, 96 k-points, 1 k-point for the optics, 38 empty bands, spin-polarised): 28 s on 16 vCPUs (AMD EPYC).", "Together these used 28 vCPU-minutes."]}}